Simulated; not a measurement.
{"formula": "MnIBr4", "space_group": "C2/c", "property": "orbital make-up of the electronic states", "method": {"name": "r²SCAN+U+rVV10 (U = 1.7 eV on Mn), with Löwdin's projections of the states", "program": "our DFT code", "known_error": "In our tests on eleven compounds of Cr to Ni, VASP's U, which acts on other orbitals than our DFT code's, gave the d states 1 to 9 points more of the valence edge, in one made the lowest empty state another band's, and moved the d states' centre up by up to 0.4 eV and the anion's p down by up to 0.6 in the five where those were compared, while another choice of orbitals often changes a share by 10 to 60% of itself."}, "notes": ["Our DFT code projects the states on free atoms' orbitals, made orthogonal by Löwdin's method, and our own script averages over energy, so counts and shares are approximate.", "A shell's centre is the mean energy of the middle 80% of its filled states, over all its element's atoms, and its marks are the means around their 10% and 90% points. Its count includes its share of the bonds, so a formally empty shell has one too.", "Energies are from the Fermi level, and states are counted down to −12 eV, or −17 for I 5p and Br 4p. A shell may have gaps between its marks, so its centre is a mean and needn't be a level. Weight in a distant band can pull a mark far out, and the centre too.", "The U lowers the filled states of the shell that it acts on and raises the empty ones, so these figures depend on its size.", "Densities of states are of both spins, and are converged to about 5%, except beside narrow peaks and in dips. Those at the Fermi level are averaged over about 0.1 eV, so beside a steep edge they take in its tail.", "The rest of the states lies in shells that aren't named, such as most elements' outer s, or in no orbital, as between the atoms. Most metals' empty p shells aren't projected on, so their neighbours' counts and shares take in part of that weight.", "These states are calculated without spin–orbit coupling, which would split Br 4p and I 5p.", "The remaining notes are on the crystal's structure and ground state.", "r²SCAN+U+rVV10 can choose the wrong magnetic order, or give one to a crystal that really has none."], "caution": "The crystal's structure or ground state is in some doubt; see the notes after the results.", "values": {"filled_shells": {"Mn 3d": {"electrons_per_atom": 5.2, "centre_eV": -3.68, "lower_mark_eV": -4.5, "upper_mark_eV": -1.5}, "I 5p": {"electrons_per_atom": 4.6, "centre_eV": -2.24, "lower_mark_eV": -5.3, "upper_mark_eV": -0.4}, "Br 4p": {"electrons_per_atom": 5.4, "centre_eV": -2.24, "lower_mark_eV": -4.4, "upper_mark_eV": -0.8}}, "states_at_the_fermi_level_per_eV_per_atom": 0.38, "mean_states_per_eV_per_atom_in_ranges_from_the_fermi_level": {"−1.5 to 0 eV": 1.07, "−0.3 to 0 eV": 0.64, "0 to 0.3 eV": 0.36, "0 to 1.5 eV": 0.12}, "shares_at_the_fermi_level_percent": {"Br 4p": 61, "I 5p": 23, "Mn 3d": 14, "the rest": 1}, "states_at_the_fermi_level_per_eV_per_atom_of_its_element": {"Mn 3d": 0.31, "I 5p": 0.53, "Br 4p": 0.35}}, "structure": {"cell": {"a": 8.538, "b": 16.013, "c": 6.732, "beta": 120.87}, "sites": [["Mn", "4e", 0, 0.0488, 0.25], ["I", "4e", 0, 0.6646, 0.25], ["Br", "8f", 0.1829, 0.1842, 0.2299], ["Br", "8f", 0.2103, 0.0535, 0.6929]], "relaxed_in": "r²SCAN+U+rVV10 (U = 1.7 eV on Mn)", "starting_structure": "a calculated one from the Alexandria database"}, "ground_state": {"method": "r²SCAN+U+rVV10", "program": "our DFT code", "energy_above_hull_meV_per_atom": 80, "magnetic_order": "ferromagnetic"}, "notes_on_the_results": {"notes": ["Within 1.5 eV of the Fermi level the density of states, per eV and atom and averaged over about 0.1 eV, is highest (1.89) at −1.30 eV. It stays above half of that from −2.98 to −0.78 eV, which reaches beyond those 1.5 eV. Unaveraged, it is under 0.002, as in a gap or a very light band, from about +0.48 to +1.43 eV.", "The remaining notes are on the crystal's structure and ground state.", "The crystal's relaxation moved far from the starting structure.", "The electrons with a U may settle in several states, and this is the lowest that a search found in this cell.", "The crystal comes out as a metal with its U, which suits insulators: a U favours moments, and an order of charges or orbitals that would open a gap can be missed."]}, "run_times": {"this_property": ["Our DFT code, r²SCAN+U+rVV10 single point with density of states (12 atoms, 6×6×6 k-mesh, 11×11×11 k-mesh for the density of states, spin-polarised): 3.9 min on 16 vCPUs (Intel Xeon)."]}}